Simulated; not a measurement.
{"formula": "KOsTeO6", "space_group": "P312", "property": "relaxed structure and formation energy", "method": {"name": "r²SCAN", "program": "dft", "known_error": "On oxides and halides in our tests, it missed measured formation enthalpies by 0.07 eV per atom and volumes by 1% on average. Its competing phases and elements may have used any of our builds. Put on one zero, their energies agreed within 0.13 meV per atom in nine of ten, but about one magnetic run in fifty ended in another state."}, "notes": ["A learned potential took the relaxation's first steps, and DFT finished it. No distortion of lower symmetry was looked for, except any that an order of spins or orbitals brings, so the crystal may be unstable against one.", "The values with spin–orbit coupling rest on a further run, with no atom moved and the spins started along c. All the others leave it out.", "The hull is built from a list of measured and predicted phases of these elements, in the same method. Most of those were relaxed by a learned potential and then loosely by DFT, which in a few left the potential's cell as it was.", "In our tests the cohesive energies of 22 transition metals missed by 0.4 eV per atom on average, and a compound carries its elements' errors in proportion.", "The formation energy is relative to bcc K, hcp Os, trigonal Te and O₂ molecules.", "Our list of phases has no other structure of this formula, so none was compared.", "Its gap is called direct or indirect in the zone of the magnetic cell, which is twice as large as the crystal's primitive cell and folds its bands.", "The magnetic orders were compared without spin–orbit coupling, which is strong on Os, and can change which is lowest.", "r²SCAN can choose the wrong magnetic order, or give one to a crystal that really has none."], "caution": "Some of these results are doubtful; see the notes after them.", "structure": {"cell": {"a": 5.223, "c": 5.964}, "sites": [["K", "1a", 0, 0, 0], ["Os", "1d", "1/3", "2/3", 0.5], ["Te", "1f", "2/3", "1/3", 0.5], ["O", "6l", -0.0014, 0.3759, 0.6796]], "relaxed_in": "r²SCAN", "before_relaxation": {"source": "a calculated one from the Alexandria database", "space_group": "P312", "cell": {"a": 5.349, "c": 5.998}, "sites": [["K", "1a", 0, 0, 0], ["Os", "1d", "1/3", "2/3", 0.5], ["Te", "1f", "2/3", "1/3", 0.5], ["O", "6l", 0.0098, 0.3913, 0.684]]}}, "values": {"formation_energy_eV_per_atom": -1.296, "energy_above_hull_meV_per_atom": 3, "cohesive_energy_eV_per_atom": 4.44, "band_gap_eV": 0.84, "gap_is_direct": false, "least_direct_gap_eV": 0.9, "density_g_per_cm3": 5.34, "volume_Å3_per_atom": 15.65, "magnetic_order": "antiferromagnetic", "kind_of_order_is_decided_in_this_method": true, "net_moment_μB_per_formula_unit": 0.0, "formation_energy_with_spin_orbit_eV_per_atom": -1.291, "band_gap_with_spin_orbit_eV": 0.76, "dimensions_of_bonding": 3, "is_polar": false, "nearest_neighbours_Å": {"Te–O": 1.95, "Os–O": 1.96, "K–O": 2.74}, "neighbours": {"K": "6 O at 2.74 Å [KO₆ octahedron, angles 77 to 103°]", "Os": "6 O at 1.96 Å [OsO₆ octahedron, angles 79 to 96°]", "Te": "6 O at 1.95 Å [TeO₆ octahedron, angles 80 to 96°]", "O": "1 Te at 1.95 Å, 1 Os at 1.96 Å (Te–O–Os 101°) and 1 K at 2.74 Å"}, "lowest_mixture_of_other_formulas": [{"formula": "KOs2O6", "space_group": "P-1", "share_of_atoms": 0.5, "formation_energy_eV_per_atom": -1.335, "structure_is_from": "the Materials Project"}, {"formula": "KTe2O6", "space_group": "C2/m", "share_of_atoms": 0.5, "formation_energy_eV_per_atom": -1.263, "structure_is_from": "the Materials Project"}], "energy_above_that_mixture_meV_per_atom": 3}, "notes_on_the_results": {"notes": ["Through its 6 O, Os shares edges with 3 Te. Through its 6 O, Te shares edges with 3 Os. That count leaves out K.", "A non-collinear magnetic order, of which none was calculated, is likely to be lower.", "Without a U, the gap in r²SCAN of a compound with moments on an open d shell can be several times too narrow."]}, "run_times": {"relaxation_and_ground_state": ["The learned potential PET-MAD, first guess at the structure, which DFT may not use (9 atoms): 9 s on 4 vCPUs (AMD EPYC).", "r²SCAN single point, 9 runs: from 8 s (9 atoms, 96 k-points, light settings) to 38 s (9 atoms, 384 k-points, spin-polarised) on 4 vCPUs (Intel Xeon), summing to 3.3 min.", "r²SCAN single point, 2 runs (spin-polarised): 10 s (18 atoms, 147 k-points) and 44 s (36 atoms, 48 k-points, light settings) on 16 vCPUs.", "r²SCAN relaxation, 2 runs (spin-polarised, 6 steps): 18 s (9 atoms, 7×7×7 k-mesh) and 22 s (18 atoms, 72 k-points) on 16 vCPUs (Intel Xeon).", "r²SCAN single point with band energies, 3 runs (18 atoms, spin-polarised): from 16 s (147 k-points, bands at 43 k-points) to 80 s (147 k-points, bands at 131 k-points) on 16 vCPUs, summing to 1.9 min.", "r²SCAN+SOC single point with band energies (18 atoms, 45 k-points, bands at 12 k-points): 28 s on 16 vCPUs (Intel Xeon).", "Together these used 77 vCPU-minutes."]}}